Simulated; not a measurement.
{"formula": "Sr2GaAlSe5", "space_group": "Cmc2_1", "property": "point defect", "of": {"defect": "Fe on Ga's site"}, "method": {"name": "r²SCAN+rVV10 supercell at one k-point, searched from several starting structures in PBEsol, corrected for its size, and set against HSE06's band edges", "program": "VASP 6.6.1, with our DFT code for the band edges and the permittivity, and pydefect 0.10.1 for the correction", "known_error": "Twenty-nine levels of Ti to Cu, nearly all in tetrahedral semiconductors, were 0.2 eV from measured ones on average, but both in gaps of over 3.5 eV were 0.8 too high; formation energies were 0.5 eV off for Schottky and Frenkel pairs, nearly all in halides, and a like calculation of neutral oxygen vacancies was 0.8 eV off."}, "notes": ["Charges from +3 to −3 were calculated, in a supercell of 54 atoms whose images lie 11.0 Å apart. There, at one mean-value k-point, away from Γ, VASP relaxed 40 defect structures with PBEsol, and then, with r²SCAN+rVV10, the best at each charge that the defect held. A relaxation stops, often at its first step in the second functional, once it is predicted to gain under 4 meV more in the first or 8 meV in the second, and that gain is counted. One that runs out of steps may have up to 50 meV left. The size correction (after Kumagai and Oba) uses a static permittivity of 12.5 to 16.3 by axis.", "Where Fe has a partly filled d or f shell, its levels are less sure, since r²SCAN misplaces such a shell.", "The remaining notes are on the crystal's structure and ground state.", "The gap in r²SCAN+rVV10 is typically 20 to 30% too narrow, by our tests."], "caution": "Some of these results are doubtful; see the notes after them.", "values": {"host_band_gap_eV": 2.27, "stable_charges": [0, -1], "transition_levels": [{"charges": "0/-1", "above_valence_band_eV": 1.44, "below_conduction_band_eV": 0.83}], "formation_energy_with_fermi_level_at_valence_band_top_eV": {"+2": 0.83, "+1": 0.39, "0": 0.36, "-1": 1.8, "-2": 4.48}, "formation_energy_with_fermi_level_in_mid_gap_eV": 0.36, "growth_for_these_energies": {"favours_the_defect": "most", "chemical_potentials_from_elements_at_0_K_eV": {"Fe": -0.72, "Ga": -1.71}, "in_equilibrium_with": ["the phases into which the crystal would decompose, in its place", "solid SrGa₂Se₄ from OQMD", "solid SrFe₂Se₄ from our own calculations"]}, "unpaired_electrons": {"0": 5, "-1": 4}, "capture_of_a_carrier": {"charge_before": -1, "captures": "hole", "zero_phonon_line_eV": 1.44, "relaxation_energy_eV": 0.37, "mean_phonon_energy_meV": 23, "huang_rhys_factor": 16.0, "classical_barrier_to_nonradiative_capture_eV": 0.78, "emission_peak_if_radiative_eV": 1.07, "emission_width_at_300_K_eV": 0.34}}, "structure": {"cell": {"a": 3.889, "b": 18.713, "c": 12.404}, "sites": [["Sr", "4a", 0, 0.1156, 0], ["Sr", "4a", 0, 0.1231, 0.3794], ["Ga", "4a", 0, 0.4371, 0.2329], ["Al", "4a", 0, 0.2265, 0.6575], ["Se", "4a", 0, 0.0429, 0.6222], ["Se", "4a", 0, 0.2835, 0.0216], ["Se", "4a", 0, 0.3114, 0.2926], ["Se", "4a", 0, 0.3525, 0.687], ["Se", "4a", 0, 0.4956, 0.4007]], "relaxed_in": "r²SCAN+rVV10", "starting_structure": "a calculated one from the Alexandria database"}, "ground_state": {"method": "r²SCAN+rVV10", "program": "our DFT code", "energy_above_hull_meV_per_atom": 67, "magnetic_order": "none"}, "notes_on_the_results": {"notes": ["Aligned by the mean electrostatic potential, HSE06's valence-band top lies 0.32 eV below r²SCAN+rVV10's, and its conduction-band bottom 0.17 eV above r²SCAN+rVV10's, whose gap is 1.77 eV with the supercell's settings. Unless it is said below, a deep level stays put while those edges move, so its depth changes by that edge's shift.", "No positive state was found to be stable in the gap (though the crossing (+1/0) lies only 0.03 eV inside the valence band).", "At a charge of −1, with four unpaired electrons and 92% of the atoms' spin on one Fe, it has 4 Se at 2.34 to 2.52 Å, where Ga had 4 Se at 2.35 to 2.46 Å. At a charge of 0, with five unpaired electrons and 83% of the atoms' spin on one Fe, it has 4 Se at 2.33 to 2.41 Å, where Ga had 4 Se at 2.35 to 2.46 Å.", "These energies put the crystal 67 meV per atom above its competing phases of other formulas, so it is taken as level with them, which narrows the chemical potentials' range or fixes them.", "At a charge of −1 the defect can capture a hole from the valence-band top, which frees 1.44 eV. The atoms then move, by 2.7 amu^½ Å in mass-weighted distance, and give 0.37 eV to phonons, so the emission peaks at 1.07 eV. Of that relaxation, 0.16 eV is the correction for the cell's size, mostly for the ions' polarisation beyond it. The motion and its forces are only those within the cell. By the forces that set off that motion, the phonons' mean energy is 23 meV, and so the Huang–Rhys factor is 16. That makes the band 0.22 eV wide at half its height in the cold, and 0.34 eV at 300 K. The two states' parabolas cross 0.78 eV up, which is the classical barrier to capture without light. Any error in HSE06's gap passes into these energies. Stiff modes rule the phonons' mean energy, so the Huang–Rhys factor is a lower bound. This isn't the light of a transition within Fe's own d or f shells, which wasn't calculated. In our tests in GaN, this method's emission peaks were 0.15 to 0.9 eV too low.", "With the Fermi level at the valence-band top, the formation energy is 7.35 eV at a charge of −3. By these runs that charge is never stable, and in a larger cell the defect may not keep it.", "With the Fermi level less than 0.47 eV below the conduction-band bottom its energy is below zero, so it would form until it had pushed the Fermi level back. No growth is in equilibrium with so unstable a crystal. Its own atoms' chemical potentials are on average 0.07 eV higher than those that are used, and one element's may be many times that, which would shift the formation energies, but not the levels.", "At a charge of +2 and +1, where it isn't stable, the last carriers may be the band's own, which only so small a cell holds near the defect. Only the nearest neighbours are listed, so longer bonds may be left out."]}, "run_times": {"this_property": ["Our DFT code, r²SCAN single point, 2 runs (18 atoms): 13 s (20 k-points) and 39 s (80 k-points) on 4 vCPUs (AMD EPYC).", "Our DFT code, r²SCAN single point with band energies (18 atoms, 20 k-points, bands at 48 k-points): 17 s on 16 vCPUs (AMD EPYC).", "Our DFT code, r²SCAN single point with band energies, 2 runs (18 atoms): 20 s (20 k-points, bands at 8 k-points) and 31 s (81 k-points, bands at 4 k-points) on 4 vCPUs (AMD EPYC).", "Our DFT code, HSE06 single point with band energies (18 atoms, 20 k-points, bands at 1 k-point): 3.3 min on 16 vCPUs (AMD EPYC).", "Our DFT code, r²SCAN DFPT Γ-point phonons, permittivity and Born charges with their ground state (18 atoms, 40 k-points, further k-points of its own for the field's response): 2.8 min on 16 vCPUs (AMD EPYC).", "pydefect, finite-size charge corrections, 44 runs: 2 to 4 s each on 4 vCPUs, summing to 1.8 min.", "Its runs, timed or not, include those on the perfect crystal, and any on an element, but not those behind its hull of competing phases."]}}